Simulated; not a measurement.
{"formula": "La3Ga2Sn3", "space_group": "Cmcm", "property": "surface energy and work function", "of": {"face": "(1 1 0)", "termination": "Sn, with La at 1.00 Å beneath it as cut"}, "method": {"name": "r²SCAN on a slab", "program": "dft", "known_error": "In our r²SCAN tests, work functions were 0.2 eV too low on average and up to 0.7 (37 faces of 16 crystals), and five elements' mean surface energies within 21% of measurement; compounds' are untested."}, "notes": ["The surface stress is rough: in our test on one face of a metal, it went from 0.8 to 1.9 N/m with the mesh and the thickness.", "The cut isn't flat, but goes round some atoms.", "The cut breaks 11.8 La–Ga (3.45 to 3.48 Å), 8.8 La–Sn (3.52 to 3.55 Å), 5.9 Ga–Sn (2.89 Å) and 2.9 Sn–Sn (2.94 Å) bonds per nm², for the two new faces together.", "The slab is bare and stoichiometric. A learned potential (PET-OMat) chose its cut and starting positions, from which r²SCAN relaxed it. A reconstruction may have been missed, and no other thickness was tried.", "The values leave out spin–orbit coupling."], "structure": {"cell": {"a": 10.301, "b": 8.311, "c": 10.269}, "sites": [["La", "4c", 0, 0.1409, 0.25], ["La", "8e", 0.2964, 0, 0], ["Ga", "8f", 0, 0.192, 0.5492], ["Sn", "4c", 0, 0.5332, 0.25], ["Sn", "8g", 0.1966, 0.79, 0.25]], "relaxed_in": "r²SCAN", "starting_structure": "a guess, made by putting other elements into another crystal's structure, and relaxing or resizing it with learned potentials", "slab": {"atoms": 32, "thickness_A": 12.9, "surface_cell": {"a": 6.62, "b": 10.27, "gamma": 90.0}}}, "values": {"surface_energy_J_per_m2": 0.95, "work_function_eV": 3.73, "tensile_surface_stress_averaged_over_directions_N_per_m": 0.0, "outer_atoms_move_out_from_slab_middle_A": {"Sn": -0.37}}, "ground_state": {"method": "r²SCAN", "program": "dft", "energy_above_hull_meV_per_atom": 14, "magnetic_order": "none"}, "notes_on_the_results": {"notes": ["Another cut of this face gives 0.96 J/m²."]}, "run_times": {"this_property": ["The learned potential PET-OMat, first guess at the structure, which DFT may not use (16 atoms): 11 s on 4 vCPUs (AMD EPYC).", "The learned potential PET-OMat, screening and relaxations of candidate slabs, 3 runs (at most 112 atoms): from 28 s (1 face) to 4.1 min (14 faces) on 16 vCPUs, summing to 5.7 min.", "r²SCAN relaxation in a fixed cell, 6 runs (cell with vacuum): from 21 s (16 atoms, 36 k-points, 6 steps) to 2.4 min (32 atoms, 18 k-points, 6 steps) on 16 vCPUs, summing to 8.2 min.", "r²SCAN single point, 10 runs: from 18 s (16 atoms, 81 k-points, cell with vacuum) to 2.4 min (32 atoms, 42 k-points, cell with vacuum) on 16 vCPUs, summing to 12 min.", "Together these used 6.8 vCPU-hours.", "These runs were for 6 cuts of its faces together."]}}